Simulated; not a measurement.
{"formula": "Co2HfSn", "space_group": "Fm-3m", "property": "phonon spectrum", "method": {"name": "harmonic phonons by finite displacements in r²SCAN", "program": "The DFT code for the forces and phonopy 4.13 for the interpolation, with our own scripts for the force constants and sums", "known_error": "In our tests on crystals that r²SCAN makes magnetic metals, the highest optical frequency at Γ, without any longitudinal shift, was typically 4% from the measured one and at worst 19% (12 crystals), but it gave a stable ferromagnet (hcp Co) a large imaginary mode in two programs."}, "notes": ["The force constants are from frozen waves at 6 distinct wavevectors, on a superlattice that is at least 12 Å across.", "The electrons are smeared by 0.15 eV, which weakens any anomaly that comes from the Fermi surface.", "The sums over the modes are given whether or not the crystal survives to each temperature, and leave out anharmonicity, thermal expansion, the electrons' part and the spins' part.", "The k-points can move a metal's low modes far: in our tests a denser mesh raised one by half in one metal, and made a large imaginary one real in another.", "The spectrum is that of this magnetic state, and weak moments that the real metal lacks could hide an instability.", "An instability that the Fermi surface causes between the calculated wavevectors could be missed, as could a weak one to a uniform strain.", "The Debye temperature is that of a Debye spectrum with the same mean frequency, and can lie far from the usual one, which rests on the sound waves.", "The dispersion's lines are in the reciprocal axes of the conventional cell, and run from Γ up to the wave that doubles the primitive cell. A point with * is interpolated, which is least sure for the lowest branches, and can make a real mode imaginary.", "The values leave out spin–orbit coupling.", "The remaining notes are on the crystal's structure and ground state.", "r²SCAN can give a metal moments that are too large, or that the real one lacks, and can choose the wrong order."], "values": {"has_imaginary_modes": false, "highest_frequency_cm-1": 232, "optical_frequencies_at_gamma_cm-1": [169, 169, 169, 199, 199, 199, 202, 202, 202], "frequencies_at_zone_boundary_cm-1": {"X": [106, 116, 116, 129, 129, 185, 185, 198, 201, 209, 222, 222], "L": [109, 109, 124, 124, 150, 165, 193, 193, 194, 214, 214, 215]}, "dispersion_cm-1": {"(ζ, 0, 0)": {"ζ = 0": [0, 0, 0, 169, 169, 169, 199, 199, 199, 202, 202, 202], "ζ = 1/4*": [41, 41, 66, 162, 163, 163, 192, 192, 202, 210, 210, 211], "ζ = 1/2": [78, 78, 119, 144, 148, 148, 190, 190, 202, 216, 216, 229], "ζ = 3/4*": [105, 105, 117, 134, 134, 169, 187, 187, 199, 220, 220, 228], "ζ = 1": [106, 116, 116, 129, 129, 185, 185, 198, 201, 209, 222, 222]}, "(ζ, ζ, 0)": {"ζ = 0": [0, 0, 0, 169, 169, 169, 199, 199, 199, 202, 202, 202], "ζ = 1/4*": [52, 57, 92, 151, 160, 162, 192, 199, 202, 206, 213, 215], "ζ = 1/2": [89, 98, 121, 145, 157, 162, 191, 193, 204, 211, 212, 215], "ζ = 3/4*": [108, 115, 117, 125, 153, 170, 187, 195, 199, 210, 217, 222], "ζ = 1": [106, 116, 116, 129, 129, 185, 185, 198, 201, 209, 222, 222]}, "(ζ, ζ, ζ)": {"ζ = 0": [0, 0, 0, 169, 169, 169, 199, 199, 199, 202, 202, 202], "ζ = 1/8*": [34, 34, 59, 162, 166, 166, 197, 197, 198, 206, 206, 211], "ζ = 1/4*": [65, 65, 110, 152, 156, 156, 195, 195, 205, 211, 211, 214], "ζ = 3/8*": [91, 91, 140, 140, 143, 156, 194, 194, 202, 213, 213, 214], "ζ = 1/2": [109, 109, 124, 124, 150, 165, 193, 193, 194, 214, 214, 215]}}, "density_of_states": {"bin_width_cm-1": 20, "percent_of_modes": [0, 0, 1, 2, 5, 14, 10, 12, 6, 23, 22, 5]}, "mean_frequency_cm-1": 166, "mean_frequency_by_element_cm-1": {"Co": 187, "Hf": 134, "Sn": 156}, "debye_temperature_of_the_mean_frequency_K": 318, "widest_gap_cm-1": 0, "zero_point_energy_meV_per_atom": 30.8, "vibrational_free_energy_meV_per_atom": {"50 K": 31, "100 K": 28, "200 K": 10, "298 K": -18, "600 K": -149, "1000 K": -382}, "vibrational_entropy_J_per_K_mol_atoms": {"50 K": 2.2, "100 K": 9.8, "200 K": 23.2, "298 K": 32.3, "600 K": 49.3, "1000 K": 61.9}, "isochoric_heat_capacity_J_per_K_mol_atoms": {"50 K": 6.0, "100 K": 15.8, "200 K": 22.0, "298 K": 23.6, "600 K": 24.6, "1000 K": 24.8}, "isochoric_specific_heat_at_298_K_J_per_g_K": 0.227, "mean_on_site_force_constant_N_per_m": {"Co": 125, "Hf": 206, "Sn": 184}, "rms_displacement_along_one_axis_at_298_K_Å": {"Co": 0.069, "Hf": 0.057, "Sn": 0.061}, "rms_displacement_along_one_axis_at_0_K_Å": {"Co": 0.04, "Hf": 0.028, "Sn": 0.032}}, "structure": {"cell": {"a": 6.221}, "sites": [["Co", "8c", 0.25, 0.25, 0.25], ["Hf", "4a", 0, 0, 0], ["Sn", "4b", 0.5, 0.5, 0.5]], "relaxed_in": "r²SCAN", "starting_structure": "a measured one from the Crystallography Open Database"}, "ground_state": {"method": "r²SCAN", "program": "dft", "energy_above_hull_meV_per_atom": 0, "magnetic_order": "ferromagnetic"}, "notes_on_the_results": {"notes": ["The zone's boundary is listed only where a wave doubles the cell. The softest mode there has 64% of its kinetic energy on Hf and 36% on Sn, and moves the atoms mostly along the wavevector.", "The spectrum has no gap wider than 6 cm⁻¹.", "The forces are those of its calculated ferromagnetic order at 0 K."]}, "run_times": {"this_property": ["r²SCAN single point (4 atoms, 3,456 k-points, spin-polarised): 15 s on 4 vCPUs (AMD EPYC).", "r²SCAN single point, 11 runs (spin-polarised): from 79 s (4 atoms, 3,456 k-points) to 11 min (16 atoms, 864 k-points) on 16 vCPUs (Intel Xeon), summing to 58 min.", "phonopy, phonon spectrum and thermal properties from given force constants (4 atoms): 2 s on 4 vCPUs (Intel Xeon).", "phonopy, phonon density of states from given force constants (4 atoms): 2 s on 4 vCPUs (Intel Xeon).", "phonopy, phonon dispersion from given force constants (4 atoms): 2 s on 4 vCPUs (Intel Xeon).", "Together these used 15 vCPU-hours."]}}